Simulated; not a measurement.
{"formula": "Ca4Al6WO16", "space_group": "I-43m", "property": "the elastic constants, and the bulk, shear and Young's moduli", "method": {"name": "small strains, starting from the crystal as relaxed in vdW-DF3-opt2", "program": "VASP 6.6.1", "run_in": "vdW-DF3-opt2", "as_run": ["VASP strained the relaxed crystal, in vdW-DF3-opt2."], "in_general": "The cell is strained slightly along each independent direction, its atoms are relaxed, and the elastic constants are read from the stresses, in the ground state's own method and magnetic order. The moduli are Hill's means for a dense polycrystal at 0 K. They say how a perfect crystal gives at first, and nothing of when it yields or breaks. Our DFT code, VASP or ABINIT gives the forces and stresses, and our own scripts fit the constants to them. Outside our DFT code they also relax the atoms, and they correct VASP's stress for its cutoff."}, "notes": ["VASP strained the relaxed crystal, in vdW-DF3-opt2."], "values": {"bulk_modulus_in_GPa": 85, "shear_modulus_in_GPa": 33, "Young's_modulus_in_GPa": 89}, "structure": {"cell": {"a": 9.381}, "sites": [["Ca", "8c", 0.2504, 0.2504, 0.2504], ["Al", "12d", 0.25, 0.5, 0], ["W", "2a", 0, 0, 0], ["O", "8c", 0.11, 0.11, 0.11], ["O", "24g", 0.1532, 0.1532, 0.5466]], "relaxed_in": "vdW-DF3-opt2", "starting_structure": "a calculated one from the Materials Project"}, "notes_on_the_results": {"notes": ["Elastic constants in GPa (atoms relaxed under strains of about 1%): C₁₁ = 108, C₁₂ = 73.7, C₄₄ = 52.0.", "A polycrystal, by Hill's mean: bulk modulus 85.3 GPa, shear modulus 33.5 GPa, Young's modulus 88.8 GPa, Poisson's ratio 0.33."]}, "run_times": {"this_calculation": ["The learned potential PET-OMat, finite-difference Hessian to precondition DFT's relaxation, 3 runs (27 atoms): 11 to 16 s each on 4 vCPUs (AMD EPYC), summing to 43 s.", "VASP, vdW-DF3-opt2 relaxation in a fixed cell for the elastic constants, 3 runs (27 atoms, 4×4×4 k-mesh): from 2.0 min (2 steps) to 10 min (4 steps) on 32 vCPUs (AMD EPYC), summing to 19 min.", "Together these used 10 vCPU-hours."]}}